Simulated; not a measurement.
{"formula": "ErAlGe", "space_group": "Cmcm", "property": "optical response and colour of a metal", "method": {"name": "r²SCAN", "program": "our DFT code", "known_error": "In our tests on 21 metals, its reflectance near 633 nm missed the measured one by 4 percentage points in the median, but by 19 to 28 in copper, TiN and AuAl₂, and in an earlier test by 38 in VN."}, "notes": ["The spectrum is that of independent particles, without local fields or spin–orbit coupling. The free electrons' damping isn't calculated, but taken as 0.1 eV. The transitions between bands are smeared by 0.1 eV, and their lifetimes, which would smooth peaks and dips, are left out.", "A reflectance is a flat surface's at normal incidence, and the colour is that of its mirror reflection in daylight. They and ε are means over polarisations. The film is free-standing and has that mean ε, and the sunlight is AM1.5G. The sphere is far smaller than the wavelength, and a value for a range is a mean over photon energy. The dip is the lowest clear local minimum from 390 to 750 nm, and its place is only rough.", "The 4f electrons of Er are held in the core, so every transition from or to them is missing.", "The lowest plasmon is taken as the first energy at which ε₁ rises through zero with an ε₂ under 2, or under 5 if that zero is sharp. The strongest peak of energy loss can lie far higher. Over 8 eV ε₁ often grazes zero, so the plasmon can be many eV wide, and another zero could have counted. Its energy hasn't been tested against measurement.", "The remaining notes are on the crystal's structure and ground state.", "Er is calculated as trivalent, with its 4f electrons held in the core, so their moment and levels are left out. Its PAW file is pslibrary's, regenerated with an added f projector that was set by agreement with VASP."], "values": {"unscreened_plasma_energy_of_free_electrons_eV": 4.32, "least_unscreened_plasma_energy_over_polarisations_eV": 3.48, "polarisation_of_plasmon_and_onset": "along a", "lowest_plasmon_eV": 15.82, "interband_onset_eV": null, "reflectance_percent": {"450 nm": 53, "550 nm": 51, "633 nm": 56, "650 nm": 56}, "permittivity_at_633_nm": {"ε1": 3.1, "ε2": 25}, "dip_in_reflectance": {"wavelength_nm": 520, "reflectance_percent": 50}, "interband_ε2": {"0.5 eV": 21, "0.75 eV": 20, "1 eV": 29, "1.25 eV": 25, "1.5 eV": 21, "2 eV": 23, "3 eV": 19, "5 eV": 11}, "colour_CIELAB": {"L*": 77, "a*": 3, "b*": -1, "C*": 4}, "sunlight_absorbed_by_an_opaque_piece_percent": 45, "daylight_through_a_10_nm_film_percent": 21, "width_of_hyperbolic_range_eV": 0.0, "absorption_of_a_small_sphere_in_water_um2_per_um3": {"400 to 700 nm": 11, "700 to 1350 nm": 4.4}, "mean_interband_ε2_from_800_to_2500_nm": 24}, "structure": {"cell": {"a": 4.01, "b": 10.333, "c": 5.695}, "sites": [["Er", "4c", 0, 0.3104, 0.25], ["Al", "4a", 0, 0, 0], ["Ge", "4c", 0, 0.6071, 0.25]], "relaxed_in": "r²SCAN", "starting_structure": "a calculated one from the Materials Project"}, "ground_state": {"method": "r²SCAN", "program": "our DFT code", "energy_above_hull_meV_per_atom": 0, "magnetic_order_without_4f_moments": "none"}, "notes_on_the_results": {"notes": ["The free electrons' plasma energy is 4.32 eV (5.0 along a, 3.5 along b and 4.3 along c). The plasmon is given for light polarised along a, where the crystal conducts best. That polarisation's ε₁ first rises through zero at 0.83 eV, but with an ε₂ of 33 that is too damped to count as a plasmon. The lowest zero that is sharp, or has little loss, is the plasmon at 15.82 eV.", "Up to 8 eV, the mean ε₂ of the transitions between bands has local peaks of 29 at 1.0 eV and 27 at 1.8 eV. For light polarised along a, the ε₂ of the transitions between bands is already over 1 at 0.3 eV, the lowest energy that is looked at, so no onset is given. A clear window, in which it stays under 1 just above the plasmon, is looked for only where the plasmon lies under 5 eV.", "At 633 nm, by axis, ε is −2.6 + 25i along a, 9.7 + 20i along b and 2.2 + 30i along c. Depending on the polarisation, it reflects 59% along a, 49% along b and 59% along c, a contrast of 10 points.", "The absorption of a small sphere of it in water has no strong, clear peak between 0.5 and 5 eV, but rises to 49 μm² per μm³ by 5 eV. The sphere's plasmon needs ε₁ near −3.5 and a small ε₂.", "From 2.66 eV to 3.53 eV, ε₁ is negative for one polarisation and positive for another, and that is the widest of several such stretches. But to count as hyperbolic it has to be larger in size than ε₂ in both, and no such range is 0.05 eV wide. Within that stretch it comes nearest at 2.92 eV, where ε is 3.3 + 19i along a, 2.6 + 22i along b and −4.0 + 20i along c."]}, "run_times": {"this_property": ["Our DFT code, r²SCAN single point with independent-particle optics (6 atoms, 540 k-points, 45 empty bands): 11 min on 4 vCPUs (AMD EPYC)."]}}